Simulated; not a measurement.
{"formula": "Tl5TaS4Cl2", "space_group": "Amm2", "property": "refractive index and optical absorption", "method": {"name": "r²SCAN+rVV10 by independent particles, moved to HSE06's gap, without excitons, local fields, phonons or spin–orbit coupling", "program": "dft", "known_error": "In our tests on 54 crystals with direct gaps over 1.2 eV, it missed the refractive index measured below the gap by 3% on average, while Abbe numbers were about a quarter too high, and absorption near the edge was often only half the measured."}, "notes": ["If p, d or f levels of Tl form a band edge, spin–orbit coupling mixes them, which can brighten a weak or forbidden transition, though not one that parity forbids, and can shrink the spread between polarisations.", "The onsets share the error of HSE06's gap. We have no test on such crystals, and in our tests on other compounds of early transition metals HSE06 was usually wider than the measured gap, mostly an edge of absorption, by 0.4 to 1.0 eV.", "In our tests on five halides of Tl or Pb, HSE06's gap with the coupling was 0.4 to 1.0 eV narrower than the measured one.", "Coordinates of k are in the reciprocal axes of the conventional cell.", "The remaining notes are on the crystal's structure and ground state.", "The gap in r²SCAN+rVV10 is typically 20 to 30% too narrow, by our tests.", "With spin–orbit coupling a gap in r²SCAN+rVV10 is usually too narrow, so it needn't be nearer the real one than the gap without."], "caution": "Some of these results are doubtful; see the notes after them.", "structure": {"cell": {"a": 9.634, "b": 9.829, "c": 7.782}, "sites": [["Tl", "2a", 0, 0, 0], ["Tl", "8f", 0.2582, 0.1895, 0.4969], ["Ta", "2b", 0.5, 0, 0.9562], ["S", "4c", 0.3043, 0, 0.1196], ["S", "4e", 0.5, 0.19, 0.7894], ["Cl", "4d", 0, 0.2482, 0.7546]], "relaxed_in": "r²SCAN+rVV10", "starting_structure": "a calculated one from the Alexandria database"}, "values": {"refractive_index_at_long_wavelengths": 2.41, "electronic_permittivity": 5.82, "refractive_index_at_589_nm": 2.61, "refractive_index_at_589_nm_by_polarisation": {"along a": 2.68, "along b": 2.61, "along c": 2.52}, "birefringence_at_long_wavelengths": 0.114, "birefringence_at_589_nm": 0.159, "abbe_number": null, "onset_of_direct_absorption_at_1_per_μm_eV": 2.82, "onset_above_band_gap_eV": 0.41, "onset_of_direct_absorption_at_10_per_μm_eV": 3.25, "direct_absorption_at_589_nm_per_μm": 0, "efficiency_of_an_ideal_solar_cell_0.5_μm_thick_by_direct_absorption_percent": 7.0}, "ground_state": {"method": "r²SCAN+rVV10", "program": "dft", "energy_above_hull_meV_per_atom": 49, "magnetic_order": "none"}, "notes_on_the_results": {"notes": ["Every transition is moved up by 0.44 eV, which makes the least direct gap 2.51 eV, as in HSE06. The band gap in HSE06 is 2.41 eV, and without phonons nothing is absorbed between the two.", "The transition across r²SCAN+rVV10's least direct gap, at the zone-boundary point k = (0.5, 1, 0), is weak: its Kane energy 2|p|²/m is 0.26 eV, as a mean over polarisations (0.77 along a, 0.00 along b and 0.00 along c). The first transition at that point whose mean Kane energy is 1 eV or more lies 1.00 eV higher.", "Direct absorption that is under 1 per μm, but can still matter in a thick piece, begins at the least direct gap of 2.51 eV.", "Some polarisation reaches 1 per μm at 2.65 eV, and at 3.05 eV all of them do, a spread of 0.39 eV. By axis, it is first reached at 2.65 eV along a, 3.05 eV along b and 2.98 eV along c.", "Up to 10 eV, the mean ε₂, smoothed by 0.1 eV, has a peak of 9.0 at 5.7 eV.", "The mean index rises by 0.1960 from 656 to 486 nm, for an Abbe number of 8.2, which doesn't count, since the crystal absorbs at or near those wavelengths.", "Sunlight (AM1.5G) offers 7.4 mA/cm² above the band gap of 2.41 eV, of which a film 500 nm thick on a mirror, with no reflection at its front, absorbs 3.7 by direct transitions. With only the radiative loss of a perfect absorber with that gap, a film's efficiency would be 7.0%.", "Spin–orbit coupling, which is left out, narrows the least direct gap by 0.17 eV, and may move the onsets by as much. A solar cell's efficiency could be far from this one."]}, "run_times": {"this_property": ["HSE06 single point with band energies (12 atoms, 32 k-points, bands at 1 k-point): 22 s on 16 vCPUs (Intel Xeon).", "r²SCAN+rVV10 single point with independent-particle optics (12 atoms, 48 k-points, 24-point k-mesh for the optics, 128 bands, k·p interpolation between the k-points): 2.1 min on 4 vCPUs (Intel Xeon).", "r²SCAN+rVV10 single point with independent-particle optics (12 atoms, 48 k-points, 1 k-point for the optics, 29 empty bands): 64 s on 4 vCPUs (Intel Xeon).", "Together these used 19 vCPU-minutes."]}}